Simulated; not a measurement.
{"formula": "Sr2PdPt4Ge3", "space_group": "P-4m2", "property": "band gap", "method": {"name": "HSE06, without phonons or spin–orbit coupling", "program": "dft", "known_error": "In our tests HSE06 closed several narrow gaps, of up to 0.3 eV, and an optical one of 0.75 eV. A zero can also be false where the real crystal has a lower symmetry."}, "values": {"band_gap_eV": 0.0, "band_gap_with_spin_orbit_eV": null}, "structure": {"cell": {"a": 4.351, "c": 10.413}, "sites": [["Sr", "2g", 0, 0.5, 0.2437], ["Pd", "1a", 0, 0, 0], ["Pt", "1c", 0.5, 0.5, 0.5], ["Pt", "1d", 0, 0, 0.5], ["Pt", "2g", 0, 0.5, 0.8574], ["Ge", "1b", 0.5, 0.5, 0], ["Ge", "2g", 0, 0.5, 0.6241]], "relaxed_in": "r²SCAN", "starting_structure": "a calculated one from the Alexandria database"}, "ground_state": {"method": "r²SCAN", "program": "dft", "energy_above_hull_meV_per_atom": 53, "band_gap_eV": 0.0, "band_gap_with_spin_orbit_eV": 0.0, "magnetic_order": "none"}, "notes_on_the_results": {"notes": ["HSE06 with spin–orbit coupling wasn't run, since so plain a metal would have no gap with it either."]}, "run_times": {"this_property": ["HSE06 single point with band energies (10 atoms, 72 k-points, bands at 3 k-points): 37 s on 16 vCPUs (AMD EPYC)."]}}